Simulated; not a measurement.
{"formula": "K2Sc2Bi2Se", "space_group": "I4/mmm", "property": "plasma frequency and Fermi velocity", "method": {"name": "r²SCAN+rVV10", "program": "The DFT code and BoltzTraP2 26.3.1", "known_error": "In our tests on 28 metals, its plasma frequencies missed the measured ones by 13% in the median and were mostly too high, most of all in the magnets Fe and FeSn, at 1.7 and 2.6 times the measured."}, "notes": ["BoltzTraP2 interpolated the bands from 244 irreducible k-points. The sums over the Fermi surface are at 300 K, without spin–orbit coupling. The plasma frequency is Drude's, unscreened. All electrons are taken to have one mean free path λ, which isn't calculated. Correlations that make electrons heavier are left out."], "values": {"plasma_frequency_eV": 1.57, "rms_fermi_velocity_1e5_m_per_s": 4.18, "resistivity_times_mean_free_path_1e-16_ohm_m2": 86.7, "lowest_plasma_frequency_eV": 1.38, "highest_plasma_frequency_eV": 1.65, "resistivity_times_mean_free_path_along_best_axis_1e-16_ohm_m2": 80.7, "resistivity_times_mean_free_path_along_worst_axis_1e-16_ohm_m2": 102}, "structure": {"cell": {"a": 5.074, "c": 17.761}, "sites": [["K", "4e", 0, 0, 0.1817], ["Sc", "4c", 0, 0.5, 0], ["Bi", "4e", 0, 0, 0.3898], ["Se", "2a", 0, 0, 0]], "relaxed_in": "r²SCAN+rVV10", "starting_structure": "a calculated one from the Alexandria database"}, "ground_state": {"method": "r²SCAN+rVV10", "program": "dft", "energy_above_hull_meV_per_atom": 38, "magnetic_order": "none"}, "notes_on_the_results": {"notes": ["The plasma frequency is 1.65 eV in the ab plane and 1.38 along c, with a root mean square of 1.57. On their own k-mesh, these sums have 0.18 states per eV and atom at the Fermi level.", "The resistivity times λ is 80.7 × 10⁻¹⁶ Ω m² in the ab plane and 102 along c, with a harmonic mean of 86.7.", "The remaining notes are on the crystal's structure and ground state.", "Spin–orbit coupling takes the ground state's density of states at the Fermi level from 0.18 to 0.11 per eV per atom."]}, "run_times": {"this_property": ["r²SCAN+rVV10 single point with band energies (7 atoms, 243 k-points, bands at 46 k-points): 16 s on 4 vCPUs (Intel Xeon).", "r²SCAN+rVV10 single point with band energies, 4 runs (7 atoms, 243 k-points): from 6 s (bands at 100 k-points) to 14 s (bands at 320 k-points) on 16 vCPUs, summing to 44 s.", "BoltzTraP2, band interpolation and Boltzmann transport, 3 runs (7 atoms, 3 bands): from 2 s (46 irreducible k-points) to 3 s (244 irreducible k-points) on 4 vCPUs, summing to 7 s.", "Together these used 13 vCPU-minutes."]}}